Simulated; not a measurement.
{"formula": "Rb2TcF7", "space_group": "Pmmn", "property": "band gap", "method": {"name": "HSE06, without phonons or spin–orbit coupling", "program": "dft", "known_error": "In our one test on a magnet of a 4d or 5d metal HSE06's gap was about 2 eV wider than the measured one, and in 44 magnetic insulators of 3d metals it missed by 0.7 eV on average."}, "notes": ["Whether the gap is direct is judged in the zone of the magnetic cell, which is twice as large as the crystal's primitive cell and folds its bands.", "Excitations within a partly filled d shell can absorb light far below this gap.", "The remaining notes are on the crystal's structure and ground state.", "r²SCAN can choose the wrong magnetic order, or give one to a crystal that really has none."], "values": {"band_gap_eV": 3.93, "gap_type": "direct", "least_direct_gap_eV": 3.93}, "structure": {"origin_choice": 2, "cell": {"a": 5.857, "b": 5.973, "c": 10.304}, "sites": [["Rb", "2a", 0.25, 0.25, 0.1392], ["Rb", "2b", 0.25, 0.75, 0.5071], ["Tc", "2a", 0.25, 0.25, 0.736], ["F", "2a", 0.25, 0.25, 0.547], ["F", "4e", 0.25, 0.0567, 0.8863], ["F", "8g", 0.0106, 0.0355, 0.6992]], "relaxed_in": "r²SCAN", "starting_structure": "a guess, made by putting other elements into another crystal's structure, and relaxing or resizing it with learned potentials"}, "ground_state": {"method": "r²SCAN", "program": "dft", "energy_above_hull_meV_per_atom": 0, "band_gap_eV": 2.34, "magnetic_order": "antiferromagnetic"}, "run_times": {"this_property": ["HSE06 single point with band energies (40 atoms, 8 k-points, bands at 5 k-points, spin-polarised): 35 s on 32 vCPUs (Intel Xeon)."]}}